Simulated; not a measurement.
{"formula": "Sn4PSe3", "space_group": "P2/c", "property": "electric field gradients and quadrupole couplings", "method": {"name": "r²SCAN+rVV10", "program": "dft", "known_error": "In our tests on 74 crystals, 83 quadrupole couplings of various elements lay typically 10% from the measured ones, and within 25% four times in five, though small ones can be far off."}, "notes": ["Spin–orbit coupling is left out, which can move the gradients at and beside Sn. In our tests it moved some heavy elements' by next to nothing, and Bi's in Bi₂Se₃ by over half."], "caution": "Some of these results are doubtful; see the notes after them.", "structure": {"cell": {"a": 7.196, "b": 8.318, "c": 7.144, "beta": 109.7}, "sites": [["Sn", "4g", 0.2311, 0.1152, 0.004], ["Sn", "4g", 0.2464, 0.3644, 0.4888], ["P", "2e", 0, 0.1235, 0.25], ["Se", "2e", 0, 0.6259, 0.25], ["Se", "2f", 0.5, 0.375, 0.25], ["Se", "2f", 0.5, 0.8753, 0.25]], "relaxed_in": "r²SCAN+rVV10", "starting_structure": "a calculated one from the Alexandria database"}, "values": {"sites": null}, "ground_state": {"method": "r²SCAN+rVV10", "program": "dft", "energy_above_hull_meV_per_atom": 63, "magnetic_order": "none"}, "notes_on_the_results": {"notes": ["The gradients are for atoms at rest. Vzz is the tensor's principal value of largest size, in 10²¹ V/m², and η its asymmetry. A site's number counts its element's sites in the structure's order. None is given as a value, since a gradient at P didn't settle.", "The gradient at P didn't settle, since its Vzz of about +0.17 changes by 0.13 on a coarser mesh of k-points.", "Vzz at other sites: Sn1 +5.25, Sn2 −4.88, Se1 +2.92, Se2 +4.29, Se3 −4.77.", "At another element's site that isn't called unsure, a coarser mesh of k-points may change the gradient by up to a quarter, or by 0.04 × 10²¹ V/m² where it is small."]}, "run_times": {"this_property": ["r²SCAN+rVV10 single point with electric field gradients, 2 runs (16 atoms): 33 s (210 k-points) and 1.9 min (480 k-points) on 16 vCPUs (Intel Xeon)."]}}